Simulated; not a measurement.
{"formula": "MnMoS4", "space_group": "P-6m2", "property": "Bader charges", "method": {"name": "r²SCAN+rVV10, with Bader's analysis of the density", "program": "our DFT code", "known_error": "In our tests on over 100 crystals, our DFT code's and VASP's mean charges of an element differed by 0.01 e in the median, and by about 0.3 e at most, in perchlorates, where our DFT code's match a calculation with all the electrons."}, "notes": ["Sites are numbered by element in the order of the structure's list, and are given only where an element's atoms differ by 0.05 e or more.", "A Bader charge is not an oxidation state: in a salt it's usually smaller, and in an alloy it also counts how the atoms share the space.", "Our own script averages the atoms' charges, and gives any maximum of the density on a bond between two like atoms of a non-metal or metalloid to those atoms.", "The remaining notes are on the crystal's structure and ground state.", "Without a U, the gap in r²SCAN+rVV10 of a compound with moments on an open d shell can be several times too narrow.", "r²SCAN+rVV10 can choose the wrong magnetic order, or give one to a crystal that really has none."], "caution": "The crystal's structure or ground state is in some doubt; see the notes after the results.", "values": {"mean_charges_e": {"Mn": 1.2, "Mo": 1.32, "S": -0.63}, "charges_of_unlike_sites_e": {"S1": -0.6, "S2": -0.66}, "mean_basin_volumes_Å3": {"Mn": 9.1, "Mo": 12.5, "S": 21.3}}, "structure": {"cell": {"a": 3.198, "c": 12.05}, "sites": [["Mn", "1a", 0, 0, 0], ["Mo", "1d", "1/3", "2/3", 0.5], ["S", "2h", "1/3", "2/3", 0.1168], ["S", "2i", "2/3", "1/3", 0.3716]], "relaxed_in": "r²SCAN+rVV10", "starting_structure": "a calculated one from the Open Quantum Materials Database"}, "ground_state": {"method": "r²SCAN+rVV10", "program": "our DFT code", "energy_above_hull_meV_per_atom": 85, "magnetic_order": "antiferromagnetic"}, "notes_on_the_results": {"notes": ["The remaining notes are on the crystal's structure and ground state.", "The crystal's relaxation moved far from the starting structure.", "The crystal's relaxation began in space group Amm2 with 6 atoms in the primitive cell, and ended within 0.03 Å of the higher symmetry of space group P-6m2.", "A non-collinear magnetic order, of which none was calculated, is likely to be lower.", "In its magnetic order, a distortion strains the crystal by up to 0.3% and shifts atoms by up to 0.04 Å, which is averaged out in the structure that is given."]}, "run_times": {"this_property": ["Our DFT code, r²SCAN+rVV10 single point with Bader charges (24 atoms, 144 k-points, spin-polarised): 99 s on 16 vCPUs (AMD EPYC)."]}}